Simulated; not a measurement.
{"formula": "Ca6InO8", "space_group": "Fm-3m", "property": "magnetic ground state among collinear orders", "method": {"name": "r²SCAN", "program": "dft", "known_error": "On oxides and halides that come out as metals without a U in our tests, it told rightly whether a magnet has a net moment or is an antiferromagnet in 25 of 44, and gave moments to 32 of 38 that have no magnetic order. Its competing phases and elements may have used one too. Put on one zero, their energies agreed within 0.13 meV per atom in nine of ten, but about one magnetic run in fifty ended in another state."}, "notes": ["The moments are spins alone, and a site's is that within a sphere whose radius is about 0.4 of its atom's shortest bond.", "A label such as O2 counts that element's sites, in the structure's order.", "Without a U, r²SCAN can turn an insulating oxide or halide with moments into a metal.", "r²SCAN can give a metal moments that are too large, or that the real one lacks, and can choose the wrong order."], "caution": "Some of these results are doubtful; see the notes after them.", "structure": {"cell": {"a": 9.539}, "sites": [["Ca", "24d", 0, 0.25, 0.25], ["In", "4a", 0, 0, 0], ["O", "8c", 0.25, 0.25, 0.25], ["O", "24e", 0.2278, 0, 0]], "relaxed_in": "r²SCAN", "starting_structure": "a calculated one from the Alexandria database"}, "values": {"magnetic_order": "ferromagnetic", "kind_of_order_is_decided_in_this_method": false, "net_moment_μB_per_formula_unit": 1.0, "magnetisation_T": 0.054, "site_moments_μB": {"In": 0.03, "O2": 0.16}, "spin_polarisation_at_fermi_level_percent": -100, "whole_band_gap_of_the_insulating_spin_eV": 4.45, "list_of_orders": [{"order": "parallel spins", "energy_meV_per_magnetic_atom": 0}, {"order": "spins opposed in half of the O2–O2 pairs at 3.67 Å", "energy_meV_per_magnetic_atom": 3.7}, {"order": "spins opposed in 2/3 of the O2–O2 pairs at 3.67 Å (0.2 μB on only 1/3 of the O)", "energy_meV_per_magnetic_atom": 7.7}, {"order": "no moments", "energy_meV_per_magnetic_atom": 23}]}, "ground_state": {"method": "r²SCAN", "program": "dft", "energy_above_hull_meV_per_atom": 80}, "notes_on_the_results": {"notes": ["By their coarse meshes of k-points, the list's energies can be several meV off.", "The polarisation is averaged over about 0.1 eV, and is negative since it favours the minority spin.", "The magnetic order is undecided, since the lowest states are too close to rank with confidence. One of them has opposed spins and no net moment, and the values are for another.", "This is the lowest state found from 12 collinear starts. The list's distances and energies, per magnetic atom, are from rougher runs with fewer k-points, on the structure relaxed from parallel spins. With the two compared states relaxed and with the full k-points, the best other state lies 3.6 meV per magnetic atom higher. The atoms that count as magnetic here are 3/4 of the O.", "The ground state's Fermi level lies about 0.2 eV below a gap of about 3.8 eV, with 1 hole between them for every 15 atoms. It is a half-metal, with its gap in the majority spin."]}}